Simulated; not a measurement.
{"formula": "CsAl(SO4)2", "space_group": "P-3m1", "property": "electric field gradients and quadrupole couplings", "method": {"name": "r²SCAN", "program": "dft", "known_error": "In our tests on 74 crystals, 83 quadrupole couplings of various elements lay typically 10% from the measured ones, and within 25% four times in five, though small ones can be far off."}, "notes": ["The gradients are for atoms at rest. Vzz is the tensor's principal value of largest size. A coupling is the size of eQVzz/h, for the isotope's tabulated quadrupole moment Q (Stone, IAEA, INDC(NDS)-0833, 2021). A site's number counts its element's sites in the structure's order.", "The remaining notes are on the crystal's structure and ground state.", "The gap in r²SCAN is typically 20 to 30% too narrow, by our tests."], "structure": {"cell": {"a": 5.01, "c": 8.535}, "sites": [["Cs", "1a", 0, 0, 0], ["Al", "1b", 0, 0, 0.5], ["S", "2d", "1/3", "2/3", 0.3111], ["O", "2d", "1/3", "2/3", 0.1412], ["O", "6i", 0.1731, 0.8269, 0.3687]], "relaxed_in": "r²SCAN", "starting_structure": "a calculated one from the Materials Cloud three-dimensional crystals database, as copied in the data set Massive Atomic Diversity"}, "values": {"sites": {"Cs": {"Vzz_1e21_V_per_m2": 3.97, "asymmetry": 0.0, "isotope": "133Cs", "quadrupole_coupling_size_MHz": 0.329, "highest_NQR_line_MHz": 0.071}, "Al": {"Vzz_1e21_V_per_m2": 0.43, "asymmetry": 0.0, "Vzz_axis": "along c", "isotope": "27Al", "quadrupole_coupling_size_MHz": 1.51, "highest_NQR_line_MHz": 0.453}, "S": {"Vzz_1e21_V_per_m2": -3.75, "asymmetry": 0.0, "isotope": "33S", "quadrupole_coupling_size_MHz": 6.29, "highest_NQR_line_MHz": 3.14}, "O1": {"Vzz_1e21_V_per_m2": 13.2, "asymmetry": 0.0, "isotope": "17O", "quadrupole_coupling_size_MHz": 8.15, "highest_NQR_line_MHz": 2.45}, "O2": {"Vzz_1e21_V_per_m2": 15.4, "asymmetry": 0.03, "isotope": "17O", "quadrupole_coupling_size_MHz": 9.51, "highest_NQR_line_MHz": 2.85}}}, "ground_state": {"method": "r²SCAN", "program": "dft", "energy_above_hull_meV_per_atom": 31, "magnetic_order": "none"}, "notes_on_the_results": {"notes": ["By Löwdin's projections, Al's p orbital along the axis of Vzz holds 0.42 electrons, and the two across it 0.40 each on average. These counts move charge from anions to cations, so they compare only between sites with like neighbours, and to about 0.03 electron. In our tests an imbalance of under 0.2 electron followed the gradient poorly.", "The remaining notes are on the crystal's structure and ground state.", "The crystal lies 31 meV per atom above another structure of this formula, one from OQMD in space group P-3."]}, "run_times": {"this_property": ["r²SCAN single point with electric field gradients (12 atoms, 243 k-points): 8 s on 4 vCPUs (AMD EPYC).", "r²SCAN single point (12 atoms, 243 k-points): 11 s on 4 vCPUs (AMD EPYC).", "Together these used 76 vCPU-seconds."]}}